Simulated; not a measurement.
{"formula": "Zr2FeSi2", "space_group": "Immm", "property": "relaxed structure and formation energy", "method": {"name": "r²SCAN", "program": "dft", "known_error": "On magnetic metals in our tests, it missed measured formation enthalpies by 0.08 eV per atom and volumes by 2% on average. Its competing phases and elements may have used any of our builds. Put on one zero, their energies agreed within 0.13 meV per atom in nine of ten, but about one magnetic run in fifty ended in another state."}, "notes": ["A learned potential took the relaxation's first steps, and DFT finished it. No distortion of lower symmetry was looked for, except any that an order of spins or orbitals brings, so the crystal may be unstable against one.", "The hull is built from a list of measured and predicted phases of these elements, in the same method. Most of those were relaxed by a learned potential and then loosely by DFT, which in a few left the potential's cell as it was.", "In our tests the cohesive energies of 22 transition metals missed by 0.4 eV per atom on average, and a compound carries its elements' errors in proportion.", "The states at the Fermi level are averaged over about 0.1 eV.", "The formation energy is relative to ω-Zr (lower in r²SCAN than its usual form), ferromagnetic bcc Fe and diamond Si.", "r²SCAN puts the magnetic metals Cr, Fe and Co too low in energy beside many of their compounds, so one that has been made can seem unstable, most of all where that element is among its competing phases. In our tests, the formation energies of CoSb, Co₂P, Zr₂Co, HfCo₂, FeGe, FeSi and Cr₃Si lay about 0.1 to 0.2 eV per atom above measured ones, but those of Pt's alloys with Cr or Fe (CrPt₃, FePt, FePt₃ and Fe₃Pt) lay about as far below.", "r²SCAN can give a metal moments that are too large, or that the real one lacks, and can choose the wrong order."], "structure": {"cell": {"a": 3.787, "b": 5.274, "c": 8.156}, "sites": [["Zr", "4i", 0, 0, 0.294], ["Fe", "2b", 0, 0.5, 0.5], ["Si", "4g", 0, 0.2676, 0]], "relaxed_in": "r²SCAN", "before_relaxation": {"source": "a calculated one from the Alexandria database", "space_group": "Immm", "cell": {"a": 3.746, "b": 5.197, "c": 8.257}, "sites": [["Zr", "4i", 0, 0, 0.2942], ["Fe", "2b", 0, 0.5, 0.5], ["Si", "4g", 0, 0.2604, 0]]}}, "values": {"formation_energy_eV_per_atom": -0.786, "energy_above_hull_meV_per_atom": 29, "cohesive_energy_eV_per_atom": 5.86, "band_gap_eV": 0.0, "states_at_fermi_level_per_eV_per_atom": 0.52, "unenhanced_sommerfeld_coefficient_mJ_per_K2_per_mol_of_atoms": 1.22, "density_g_per_cm3": 6.0, "volume_Å3_per_atom": 16.29, "magnetic_order": "antiferromagnetic", "kind_of_order_is_decided_in_this_method": true, "net_moment_μB_per_formula_unit": 0.0, "dimensions_of_bonding": 3, "is_polar": false, "nearest_neighbours_Å": {"Fe–Si": 2.36, "Zr–Si": 2.78}, "neighbours": {"Zr": "6 Si (2 at 2.78 and 4 at 2.81 Å), 4 Fe (2 at 3.06 and 2 at 3.13 Å) and 7 Zr (4 at 3.32, 1 at 3.36 and 2 at 3.79 Å)", "Fe": "4 Si at 2.36 Å and 8 Zr (4 at 3.06 and 4 at 3.13 Å) [icosahedron]", "Si": "2 Fe at 2.36 Å, 2 Si at 2.45 and 2.82 Å and 6 Zr (2 at 2.78 and 4 at 2.81 Å)"}, "shortest_distances_of_other_pairs_Å": {"Fe–Fe": 3.79}, "lowest_mixture_of_other_formulas": [{"formula": "ZrFeSi", "space_group": "Pnma", "share_of_atoms": 0.6, "formation_energy_eV_per_atom": -0.705, "structure_is_from": "the Materials Project"}, {"formula": "ZrSi", "space_group": "Cmcm", "share_of_atoms": 0.4, "formation_energy_eV_per_atom": -0.98, "structure_is_from": "the Materials Project"}], "energy_above_that_mixture_meV_per_atom": 29}, "notes_on_the_results": {"notes": ["Another structure of this formula, one built by analogy with a form of Zr₂CoSi₂, in space group C2/m, lies 16 meV per atom below the crystal. That structure has a formation energy of −0.802 eV per atom and 16.3 Å³ per atom, and is listed with 10 atoms in its primitive cell. On its own mesh of k-points, that structure's gap is zero in r²SCAN."]}, "run_times": {"relaxation_and_ground_state": ["The learned potential PET-OMat, first guess at the structure, which DFT may not use (5 atoms): 8 s on 4 vCPUs (AMD EPYC).", "r²SCAN single point, 7 runs: from 5 s (5 atoms, 576 k-points, light settings) to 29 s (5 atoms, 1,080 k-points, spin-polarised) on 4 vCPUs, summing to 91 s.", "r²SCAN single point, 11 runs (spin-polarised): from 6 s (10 atoms, 288 k-points, light settings) to 60 s (20 atoms, 160 k-points, light settings) on 16 vCPUs, summing to 3.2 min.", "r²SCAN relaxation, 4 runs (spin-polarised): from 11 s (5 atoms, 480 k-points, 7 steps) to 33 s (10 atoms, 240 k-points, 7 steps) on 16 vCPUs, summing to 81 s.", "r²SCAN relaxation (5 atoms, 576 k-points, 6 steps): 17 s on 4 vCPUs (Intel Xeon).", "r²SCAN single point with band energies (10 atoms, 588 k-points, bands at 417 k-points, spin-polarised): 45 s on 16 vCPUs (Intel Xeon).", "Together these used 93 vCPU-minutes."]}}